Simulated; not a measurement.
{"formula": "HfTaSnC", "space_group": "P-3m1", "property": "plasma frequency and Fermi velocity", "method": {"name": "r²SCAN", "program": "The DFT code and BoltzTraP2 26.3.1", "known_error": "In our tests on 28 metals, its plasma frequencies missed the measured ones by 13% in the median and were mostly too high, most of all in the magnets Fe and FeSn, at 1.7 and 2.6 times the measured."}, "notes": ["BoltzTraP2 interpolated the bands from 198 irreducible k-points. The sums over the Fermi surface are at 300 K, without spin–orbit coupling. The plasma frequency is Drude's, unscreened. All electrons are taken to have one mean free path λ, which isn't calculated. Correlations that make electrons heavier are left out.", "The remaining notes are on the crystal's structure and ground state.", "r²SCAN puts grey tin, the reference for Sn, about 0.1 eV per atom too far below white tin, the metal (against the real difference in Mehl et al., arXiv:2010.07168). So a metal's formation energy can be about 0.1 eV too high for each Sn atom, as our fit to measured intermetallics also finds, with a wide scatter. That changes its energy above the hull only where elemental Sn is a competing phase."], "values": {"plasma_frequency_eV": 4.81, "rms_fermi_velocity_1e5_m_per_s": 6.69, "resistivity_times_mean_free_path_1e-16_ohm_m2": 15.3, "lowest_plasma_frequency_eV": 2.44, "highest_plasma_frequency_eV": 5.63, "resistivity_times_mean_free_path_along_best_axis_1e-16_ohm_m2": 11.4, "resistivity_times_mean_free_path_along_worst_axis_1e-16_ohm_m2": 47.0}, "structure": {"cell": {"a": 3.295, "c": 14.004}, "sites": [["Hf", "2d", "1/3", "2/3", 0.0885], ["Ta", "2d", "1/3", "2/3", 0.4206], ["Sn", "2d", "1/3", "2/3", 0.7417], ["C", "1a", 0, 0, 0], ["C", "1b", 0, 0, 0.5]], "relaxed_in": "r²SCAN", "starting_structure": "a calculated one from the Open Quantum Materials Database"}, "ground_state": {"method": "r²SCAN", "program": "dft", "energy_above_hull_meV_per_atom": 71, "magnetic_order": "none"}, "notes_on_the_results": {"notes": ["The plasma frequency is 5.63 eV in the ab plane and 2.44 along c, with a root mean square of 4.81. On their own k-mesh, these sums have 0.33 states per eV and atom at the Fermi level.", "The resistivity times λ is 11.4 × 10⁻¹⁶ Ω m² in the ab plane and 47.0 along c, with a harmonic mean of 15.3."]}, "run_times": {"this_property": ["r²SCAN single point with band energies (8 atoms, 432 k-points, bands at 88 k-points): 15 s on 4 vCPUs (AMD EPYC).", "r²SCAN single point with band energies, 2 runs (8 atoms, 432 k-points): 9 s (bands at 198 k-points) and 14 s (bands at 320 k-points) on 16 vCPUs (AMD EPYC).", "BoltzTraP2, band interpolation and Boltzmann transport, 2 runs (8 atoms, 6 bands): 8 s (198 irreducible k-points) and 9 s (88 irreducible k-points) on 4 vCPUs (AMD EPYC).", "Together these used 8.3 vCPU-minutes."]}}